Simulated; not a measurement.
{"formula": "ScAl2Si2", "space_group": "P-3m1", "property": "relaxed structure and formation energy", "method": {"name": "r²SCAN", "program": "dft", "known_error": "On alloys and other crystals with few anions or none in our tests, it missed measured formation enthalpies by 0.05 eV per atom and volumes by 1.5% on average. Its competing phases and elements may have used any of our builds. Put on one zero, their energies agreed within 0.13 meV per atom in nine of ten, but about one magnetic run in fifty ended in another state."}, "notes": ["A learned potential took the relaxation's first steps, and DFT finished it. No distortion of lower symmetry was looked for, except any that an order of spins or orbitals brings, so the crystal may be unstable against one.", "The hull is built from a list of measured and predicted phases of these elements, in the same method. Most of those were relaxed by a learned potential and then loosely by DFT, which in a few left the potential's cell as it was.", "In our tests the cohesive energies of 22 transition metals missed by 0.4 eV per atom on average, and a compound carries its elements' errors in proportion.", "The states at the Fermi level are averaged over about 0.1 eV.", "The formation energy is relative to hcp Sc (ferromagnetic in r²SCAN, unlike the real metal; the moments lower that metal by about 40 meV per Sc atom), fcc Al and diamond Si.", "Our list of phases has no other structure of this formula, so none was compared."], "values": {"formation_energy_eV_per_atom": -0.319, "energy_above_hull_meV_per_atom": 60, "cohesive_energy_eV_per_atom": 4.43, "band_gap_eV": 0.0, "states_at_fermi_level_per_eV_per_atom": 0.34, "unenhanced_sommerfeld_coefficient_mJ_per_K2_per_mol_of_atoms": 0.8, "density_g_per_cm3": 2.79, "volume_Å3_per_atom": 18.46, "magnetic_order": "none", "dimensions_of_bonding": 3, "is_polar": false, "nearest_neighbours_Å": {"Al–Si": 2.47, "Sc–Si": 2.84}, "neighbours": {"Sc": "6 Si at 2.84 Å and 6 Al at 3.25 Å", "Al": "4 Si (3 at 2.47 and 1 at 2.53 Å), 3 Al at 3.02 Å and 3 Sc at 3.25 Å", "Si": "4 Al (3 at 2.47 and 1 at 2.53 Å) and 3 Sc at 2.84 Å"}, "shortest_distances_of_other_pairs_Å": {"Si–Si": 3.9}, "lowest_mixture_of_other_formulas": [{"formula": "Sc2Al3Si2", "space_group": "C2/m", "share_of_atoms": 0.467, "formation_energy_eV_per_atom": -0.537, "structure_is_by_analogy": true}, {"formula": "ScAl3", "space_group": "Pm-3m", "share_of_atoms": 0.267, "formation_energy_eV_per_atom": -0.481, "structure_is_from": "the Materials Project"}, {"formula": "Si", "share_of_atoms": 0.267}], "energy_above_that_mixture_meV_per_atom": 60}, "structure": {"cell": {"a": 4.117, "c": 6.286}, "sites": [["Sc", "1a", 0, 0, 0], ["Al", "2d", "1/3", "2/3", 0.3518], ["Si", "2d", "1/3", "2/3", 0.7539]], "relaxed_in": "r²SCAN", "before_relaxation": {"source": "a calculated one from the Alexandria database", "space_group": "P-3m1", "cell": {"a": 4.143, "c": 6.253}, "sites": [["Sc", "1a", 0, 0, 0], ["Al", "2d", "1/3", "2/3", 0.3496], ["Si", "2d", "1/3", "2/3", 0.7569]]}}, "notes_on_the_results": {"notes": ["The relaxed crystal is itself among the listed phases, one built by analogy with a form of YAl₂Si₂.", "No lower state came from starting with parallel or opposed spins."]}, "run_times": {"relaxation_and_ground_state": ["The learned potential PET-MAD, first guess at the structure, which DFT may not use (5 atoms): 11 s on 4 vCPUs (AMD EPYC).", "r²SCAN single point, 8 runs: from 7 s (5 atoms, 450 k-points, light settings) to 22 s (5 atoms, 144 k-points, spin-polarised) on 4 vCPUs (Intel Xeon), summing to 85 s.", "r²SCAN single point, 2 runs (10 atoms, 288 k-points, spin-polarised, light settings): 6 to 10 s each on 16 vCPUs (Intel Xeon).", "r²SCAN relaxation (5 atoms, 450 k-points, 6 steps): 11 s on 4 vCPUs (Intel Xeon).", "r²SCAN single point with band energies (5 atoms, 576 k-points, bands at 284 k-points): 13 s on 4 vCPUs (Intel Xeon).", "Together these used 12 vCPU-minutes."]}}